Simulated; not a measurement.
{"formula": "HfZrO4", "space_group": "Cmmm", "property": "a dopant's or impurity's charge states, levels and formation energy", "of": {"defect": "Si on Hf's site"}, "series": ["Guests on Hf's site in HfZrO4 (Cmmm)", "Si on Hf's site in different crystals"], "results": {"r²SCAN": {"method": {"name": "r²SCAN supercell at one k-point, searched from several starting structures in PBEsol, with more supplied afterwards, corrected for its size, and set against HSE06's band edges, with the energies of the states that are stable or nearly so from a larger supercell of 144 atoms", "program": "VASP 6.6.1 for the supercells and the alignment of the band edges, and our DFT code for the host's permittivities, gap in HSE06 and competing phases, with our own scripts for the search, the relaxations and the size correction", "known_error": "As it's run here, against 16 measured levels of s and p elements on a site (12 in Si or Ge), this method was 0.09 eV off on average, or 7% of the gap (34% at worst), where guessing mid-gap is 31% off. That passed our mark. It gave no value for 2 more. The tests of the method as it's run here weren't blind: the calculation, and our rules for which values count, were refined after results on those cases had been seen, though nothing was fitted to them. Localised holes have come out as much as 0.8 eV too deep, which for Zn in Ga₂O₃ was 108% of the measured depth. Formation energies were checked only for 8 interstitial 3d metals in Si, and were 0.43 eV (16%) from measured ones on average, and mostly too low.", "formation_energies": "They are VASP's, all lowered by 0.33 eV, which is our DFT code's difference from it on single points at a charge of 0, each with its own elements. That is because VASP's PAW files here are lighter. At a charge of −2 the shifted energy still lies about 0.12 eV below our DFT code's. The codes' difference can change with the guest's valence and bonds, so at another charge most of that shift may not apply."}, "values": {"host_band_gap_in_HSE06_eV": 5.3, "stable_charges": null, "transition_levels": [{"charges": "+3/+2", "above_valence_band_eV": null, "below_conduction_band_eV": null}, {"charges": "+2/+1", "above_valence_band_eV": null, "below_conduction_band_eV": null}, {"charges": "+1/0", "rests_on": "the carrier's orbital in the distorted cell without it, which avoids self-interaction", "above_valence_band_eV": 0.9, "below_conduction_band_eV": 4.4, "kind": "hole localised at the defect"}, {"charges": "0/-1", "above_valence_band_eV": null, "below_conduction_band_eV": null}, {"charges": "-1/-2", "above_valence_band_eV": null, "below_conduction_band_eV": null}], "formation_energy_with_fermi_level_at_valence_band_top_eV": {"+3": 0.46, "+2": null, "+1": 1.5, "0": 2.39, "-1": null, "-2": 12.03}, "formation_energy_with_fermi_level_in_mid_gap_eV": 2.39, "growth_for_these_energies": {"favours_the_defect": "most", "chemical_potentials_from_elements_at_0_K_eV": {"Si": -7.11, "Hf": -9.21}, "in_equilibrium_with": ["the phases into which the crystal would decompose, in its place", "solid ZrSiO₄ from the Materials Project", "solid ZrO₂ from the Materials Project", "solid HfO₂ from the Materials Project"]}, "unpaired_electrons": {"+3": 1, "+2": 0, "+1": 1, "0": 0, "-1": 1, "-2": 2}, "capture_of_a_carrier": {"charge_before": 1, "captures": "electron", "zero_phonon_line_eV": 4.4, "relaxation_energy_eV": 1.24, "mean_phonon_energy_meV": 56, "huang_rhys_factor": 22.0, "classical_barrier_to_nonradiative_capture_eV": 2.01, "emission_peak_if_radiative_eV": 3.16, "emission_width_at_300_K_eV": 0.7}}, "bader_charges": {"method": "Bader's partition of r²SCAN's density in our DFT code, on VASP's structures and spins, in units of e. They are usually much smaller than formal charges.", "by_the_cell's_charge": {"+3": {"guest": 3.31, "atom_that_it_replaces": 2.75, "nearest_neighbours": [{"element": "O", "count": 4, "mean_charge": -1.36, "in_the_perfect_crystal": -1.37}]}, "0": {"guest": 3.27, "atom_that_it_replaces": 2.75, "nearest_neighbours": [{"element": "O", "count": 6, "mean_charge": -1.46, "in_the_perfect_crystal": -1.37}]}, "−1": {"guest": 3.22, "atom_that_it_replaces": 2.75, "nearest_neighbours": [{"element": "O", "count": 6, "mean_charge": -1.47, "in_the_perfect_crystal": -1.37}]}, "−2": {"guest": 3.26, "atom_that_it_replaces": 2.75, "nearest_neighbours": [{"element": "O", "count": 6, "mean_charge": -1.48, "in_the_perfect_crystal": -1.37}]}}}, "second_code": {"method": "Our DFT code repeated the stable states in r²SCAN as single points on VASP's structures and spins, with its own PAW files and its own energies of the elements. It then searched each for a lower electronic state, with the spin free and the atoms held. The structures, the band edges, any change in a larger supercell and any hydrogen-like estimate are taken from the first calculation, so those aren't checked. For a localised carrier only the closed shell at its structure was repeated, since its energy is taken from that.", "levels_above_valence_band": {"(+1/0)": {"VASP_eV": 0.9, "dft_eV": 0.93, "difference_as_percent_of_the_gap": 0.6}}, "formation_energy_from_the_elements_in_mid_gap": {"VASP_eV": 4.82, "dft_eV": 4.5, "difference_as_percent": -6.7}, "search_by_charge": {"+3": "It found no state more than 0.05 eV lower.", "0": "It found no state more than 0.05 eV lower.", "−1": "It found no state more than 0.05 eV lower.", "−2": "It found no state more than 0.05 eV lower."}}}, "HSE06": {"method": {"name": "HSE06 supercell at one k-point, with the atoms relaxed from where r²SCAN left them after a search in PBEsol, and also from where the other hybrid did, and from the structures that were supplied afterwards, and corrected for its size, with r²SCAN's changes of energy in a larger supercell of 144 atoms", "program": "Our DFT code, after the semilocal runs in VASP 6.6.1, with our own scripts for the search, the relaxations and the size correction", "known_error": "As it's run here, against 18 measured levels of s and p elements on a site (13 in Si or Ge), this method was 0.08 eV off on average, or 9% of the gap (36% at worst), and mostly too high, where guessing mid-gap is 32% off. That passed our mark. The tests of the method as it's run here weren't blind: the calculation, and our rules for which values count, were refined after results on those cases had been seen, though nothing was fitted to them. It usually binds a localised hole less deeply than the study in r²SCAN does."}, "values": {"host_band_gap_eV": 5.36, "stable_charges": null, "transition_levels": [{"charges": "+3/0", "above_valence_band_eV": null, "below_conduction_band_eV": null}, {"charges": "0/-2", "above_valence_band_eV": 4.98, "below_conduction_band_eV": 0.38}]}}, "DD-RSH-CAM": {"method": {"name": "DD-RSH-CAM supercell at one k-point, with the atoms relaxed from where r²SCAN left them after a search in PBEsol, and also from where the other hybrid did, and from the structures that were supplied afterwards, and corrected for its size, with r²SCAN's changes of energy in a larger supercell of 144 atoms", "program": "Our DFT code, after the semilocal runs in VASP 6.6.1, with our own scripts for the search, the relaxations and the size correction", "known_error": "As it's run here, against 16 measured levels of s and p elements on a site (13 in Si or Ge), this method was 0.10 eV off on average, or 10% of the gap (42% at worst), and mostly too high, where guessing mid-gap is 31% off. That passed our mark. It gave no value for 2 more. The tests of the method as it's run here weren't blind: the calculation, and our rules for which values count, were refined after results on those cases had been seen, though nothing was fitted to them. Localised holes have come out over 1 eV too deep, which for Li in MgO is over 150% of the measured depth."}, "values": {"host_band_gap_eV": 6.52, "stable_charges": null, "transition_levels": [{"charges": "+3/0", "above_valence_band_eV": null, "below_conduction_band_eV": null}, {"charges": "0/-2", "above_valence_band_eV": 5.62, "below_conduction_band_eV": 0.9}]}}}, "formation_energy_from_the_elements_in_mid_gap": {"about": "The guest comes from its element at 0 K, and any atom that it replaces returns to its own, so no compound limits their chemical potentials. The Fermi level is in the middle of HSE06's gap, and each method has its own lowest charge there. The elements have r²SCAN's structures and magnetic orders in each method, but for weak moments and moves worth under 0.05 eV, and any change that r²SCAN found in a larger supercell is added in each. Unless it's noted otherwise, the r²SCAN and rev-vdW-DF2 values are VASP's, shifted by our DFT code's difference from it on single points in r²SCAN. The HSE06 value comes from the same code and supercells as its levels, with no dispersion forces. The rev-vdW-DF2 value comes from single points in VASP on r²SCAN's structures and spins, at each charge within 0.5 eV of the lowest in r²SCAN. HSE06's and rev-vdW-DF2's formation energies haven't been checked against measurements. HSE06's value rests on elemental Hf, and a hybrid is poorly suited to a metal with partly filled d bands. The shift of VASP's values is 0.33 eV downwards.", "r²SCAN": {"program": "VASP, shifted towards our DFT code", "charge": 0, "energy_eV": 4.5}, "HSE06": {"program": "our DFT code", "charge": 0, "energy_eV": 4.52, "by_charge_with_fermi_level_at_valence_band_top_eV": {"0": 4.52, "−2": 14.47}}, "rev-vdW-DF2": {"program": "VASP, shifted towards our DFT code", "charge": 0, "energy_eV": 3.94}, "agreement": {"on_the_sign": "they agree", "spread_eV": 0.58, "spread_as_percent_of_the_mean_size": 13}}, "explaining_quantities": {"about": "These are for the first supercell, and the charges that came out stable, except those whose energy is only an estimate. Each functional relaxes from the last one's structure, and stops once it's predicted to gain under 8 meV more (16 in r²SCAN, after its first step), so distances may be a few hundredths of an Å off its own minimum, or still the last one's. One k-point can split bonds that should be equal, by as much as 6% for a soft centre in a narrow gap, and so a splitting of that size doesn't show a real distortion. A guest's move off its site may be false too. Orbitals are Kohn–Sham ones at the supercell's one k-point, which misses the band edges, and count from that functional's own valence-band top with no correction for the cell's charge, so they aren't transition levels. The nearest atoms needn't all be bonded.", "host_band_edges_on_r²SCAN's_structure_with_the_mean_potentials_aligned": {"r²SCAN": {"valence_band_top_eV": 0.0, "conduction_band_bottom_eV": 4.17}, "HSE06": {"valence_band_top_eV": -0.7, "conduction_band_bottom_eV": 4.59}}, "host_static_permittivity_in_r²SCAN_principal_values": [27.3, 30.3, 32.2], "r²SCAN": {"moments_and_shares": "within VASP's atomic spheres", "nearest_atoms_of_the_replaced_atom_Å": {"O": [2.08, 2.08, 2.09, 2.09, 2.09, 2.09]}, "by_charge": {"+3": {"is_settled": false, "nearest_atoms_Å": {"O": [1.62, 1.63, 1.64, 1.71, 2.5], "Hf": [2.83]}, "guest_off_its_site_Å": 0.67, "largest_move_of_a_host_atom_Å": 1.55, "the_cell's_moment_μB": 1, "moment_on_the_guest_μB": 0.0, "highest_filled_orbital": {"eV": -0.17, "percent_on_the_guest": 0}, "lowest_empty_orbital": {"eV": 0.81, "percent_on_the_guest": 0}}, "+1": {"is_settled": false, "nearest_atoms_Å": {"O": [1.8, 1.85, 1.86, 1.86, 1.86, 1.9]}, "guest_off_its_site_Å": 0.1, "largest_move_of_a_host_atom_Å": 0.28, "percent_of_the_trapped_carrier_on_the_guest": 0}, "0": {"is_settled": false, "no_atom_moved_in_this_functional": true, "nearest_atoms_Å": {"O": [1.87, 1.87, 1.87, 1.88, 1.9, 1.9]}, "guest_off_its_site_Å": 0.0, "largest_move_of_a_host_atom_Å": 0.23, "the_cell's_moment_μB": 0, "highest_filled_orbital": {"eV": 0.06, "percent_on_the_guest": 0}, "lowest_empty_orbital": {"eV": 4.22, "percent_on_the_guest": 5}}, "-1": {"is_settled": false, "no_atom_moved_in_this_functional": true, "nearest_atoms_Å": {"O": [1.87, 1.87, 1.87, 1.88, 1.91, 1.91]}, "guest_off_its_site_Å": 0.0, "largest_move_of_a_host_atom_Å": 0.23, "the_cell's_moment_μB": 1, "moment_on_the_guest_μB": 0.05, "highest_filled_orbital": {"eV": 4.08, "percent_on_the_guest": 6}, "lowest_empty_orbital": {"eV": 4.24, "percent_on_the_guest": 1}}, "-2": {"is_settled": false, "nearest_atoms_Å": {"O": [1.79, 1.79, 1.89, 1.89, 1.9, 1.9]}, "guest_off_its_site_Å": 0.01, "largest_move_of_a_host_atom_Å": 0.29, "the_cell's_moment_μB": 2, "moment_on_the_guest_μB": 0.04, "highest_filled_orbital": {"eV": 3.77, "percent_on_the_guest": 3}, "lowest_empty_orbital": {"eV": 4.3, "percent_on_the_guest": 3}}}}, "HSE06": {"moments_and_shares": "Hirshfeld's and Voronoi's, in our DFT code", "nearest_atoms_of_the_replaced_atom_Å": {"O": [2.09, 2.09, 2.1, 2.1, 2.1, 2.1]}, "by_charge": {"+4": {"is_settled": false, "nearest_atoms_Å": {"O": [1.6, 1.63, 1.63, 1.71, 2.44], "Hf": [2.78]}, "guest_off_its_site_Å": 0.78, "largest_move_of_a_host_atom_Å": 1.43, "the_cell's_moment_μB": 0, "highest_filled_orbital": {"eV": -0.12, "percent_on_the_guest": 0}, "lowest_empty_orbital": {"eV": 5.16, "percent_on_the_guest": 1}}, "+3": {"is_settled": false, "nearest_atoms_Å": {"O": [1.62, 1.63, 1.64, 1.69, 2.49], "Hf": [2.82]}, "guest_off_its_site_Å": 0.68, "largest_move_of_a_host_atom_Å": 1.58, "the_cell's_moment_μB": 1, "moment_on_the_guest_μB": 0.0, "highest_filled_orbital": {"eV": -0.16, "percent_on_the_guest": 0}, "lowest_empty_orbital": {"eV": 2.26, "percent_on_the_guest": 0}}, "0": {"is_settled": false, "nearest_atoms_Å": {"O": [1.86, 1.86, 1.86, 1.87, 1.9, 1.91]}, "guest_off_its_site_Å": 0.0, "largest_move_of_a_host_atom_Å": 0.24, "the_cell's_moment_μB": 0, "highest_filled_orbital": {"eV": 0.05, "percent_on_the_guest": 0}, "lowest_empty_orbital": {"eV": 5.39, "percent_on_the_guest": 4}}, "-2": {"is_settled": false, "nearest_atoms_Å": {"O": [1.83, 1.83, 1.84, 2.57, 2.74, 2.74]}, "guest_off_its_site_Å": 0.43, "largest_move_of_a_host_atom_Å": 0.37, "the_cell's_moment_μB": 0, "highest_filled_orbital": {"eV": 3.62, "percent_on_the_guest": 47}, "lowest_empty_orbital": {"eV": 5.53, "percent_on_the_guest": 0}}}}, "DD-RSH-CAM": {"moments_and_shares": "Hirshfeld's and Voronoi's, in our DFT code", "nearest_atoms_of_the_replaced_atom_Å": {"O": [2.09, 2.09, 2.09, 2.09, 2.1, 2.1]}, "by_charge": {"+4": {"is_settled": false, "nearest_atoms_Å": {"O": [1.59, 1.62, 1.62, 1.69, 2.44], "Hf": [2.77]}, "guest_off_its_site_Å": 0.79, "largest_move_of_a_host_atom_Å": 1.47, "the_cell's_moment_μB": 0, "highest_filled_orbital": {"eV": -0.11, "percent_on_the_guest": 0}, "lowest_empty_orbital": {"eV": 6.48, "percent_on_the_guest": 1}}, "+3": {"is_settled": false, "nearest_atoms_Å": {"O": [1.61, 1.63, 1.63, 1.68, 2.5], "Hf": [2.82]}, "guest_off_its_site_Å": 0.7, "largest_move_of_a_host_atom_Å": 1.62, "the_cell's_moment_μB": 1, "moment_on_the_guest_μB": 0.0, "highest_filled_orbital": {"eV": -0.16, "percent_on_the_guest": 0}, "lowest_empty_orbital": {"eV": 4.15, "percent_on_the_guest": 0}}, "0": {"is_settled": false, "nearest_atoms_Å": {"O": [1.84, 1.85, 1.85, 1.85, 1.9, 1.91]}, "guest_off_its_site_Å": 0.0, "largest_move_of_a_host_atom_Å": 0.26, "the_cell's_moment_μB": 0, "highest_filled_orbital": {"eV": 0.09, "percent_on_the_guest": 0}, "lowest_empty_orbital": {"eV": 6.55, "percent_on_the_guest": 4}}, "-2": {"is_settled": false, "nearest_atoms_Å": {"O": [1.83, 1.83, 2.65, 2.79, 2.79]}, "guest_off_its_site_Å": 0.47, "largest_move_of_a_host_atom_Å": 0.41, "the_cell's_moment_μB": 0, "highest_filled_orbital": {"eV": 3.91, "percent_on_the_guest": 50}, "lowest_empty_orbital": {"eV": 6.69, "percent_on_the_guest": 0}}}}}, "structure": {"host": {"relaxed_in": "r²SCAN", "relaxed_by": "our DFT code", "cell": {"a": 6.855, "b": 6.871, "c": 3.238}, "sites": [["Hf", "2a", 0, 0, 0], ["Zr", "2c", 0.5, 0, 0.5], ["O", "4g", 0.3043, 0, 0], ["O", "4j", 0, 0.1935, 0.5]], "starting_structure": "a calculated one from the Materials Project"}, "defect_in_r²SCAN": {"supercell_vectors_Å": [[6.855, -6.871, 0.0], [-6.855, -6.871, 0.0], [0.0, 0.0, -9.715]], "the_16_nearest_atoms_from_the_guest_by_charge_Å": {"+3, not settled": [["O", -1.54, -0.03, 0.48], ["O", 0.42, -1.28, -0.93], ["O", 0.28, 1.21, -1.07], ["O", 1.16, 0.26, 1.22], ["O", 0.53, 1.22, 2.12], ["Hf", 0.45, -0.08, -2.79], ["O", 0.12, -1.57, 2.37], ["O", -1.63, -0.11, -2.69], ["Zr", -3.07, -0.07, -1.14], ["O", -0.93, 3.37, 0.53], ["Zr", 0.4, 3.4, -1.1], ["Zr", -2.97, -0.08, 2.16], ["O", 2.53, -0.08, -2.66], ["Zr", 0.4, -3.52, -1.08], ["O", -0.93, -3.57, 0.52], ["O", -3.02, 2.04, -1.1]], "+1, not settled": [["O", -1.8, 0.0, 0.0], ["O", 0.09, 1.22, 1.39], ["O", 0.09, 1.22, -1.39], ["O", 0.09, -1.23, -1.39], ["O", 0.09, -1.23, 1.39], ["O", 1.9, 0.0, 0.0], ["Hf", 0.13, 0.0, -3.19], ["Hf", 0.13, 0.0, 3.19], ["Zr", -3.24, 0.0, -1.61], ["Zr", -3.24, 0.0, 1.61], ["O", -1.26, 3.46, 0.0], ["O", -1.26, -3.46, 0.0], ["Zr", 0.1, 3.38, 1.6], ["Zr", 0.1, -3.38, 1.6], ["Zr", 0.1, 3.38, -1.6], ["Zr", 0.1, -3.38, -1.6]], "0, not settled": [["O", 0.0, 1.23, -1.41], ["O", -0.01, -1.23, -1.4], ["O", 0.0, 1.23, 1.41], ["O", 0.0, -1.23, 1.42], ["O", 1.9, -0.01, 0.0], ["O", -1.9, 0.0, 0.0], ["Hf", 0.0, 0.0, -3.19], ["Hf", 0.0, -0.01, 3.2], ["Zr", 3.34, 0.0, 1.6], ["O", 1.35, -3.45, 0.0], ["O", -1.35, 3.45, 0.0], ["Zr", -3.35, 0.0, -1.59], ["O", 1.35, 3.45, 0.0], ["Zr", 3.35, 0.0, -1.6], ["O", -1.35, -3.45, 0.0], ["Zr", -3.35, 0.0, 1.6]], "-1, not settled": [["O", 0.0, 1.23, 1.41], ["O", -0.01, 1.23, -1.41], ["O", -0.01, -1.23, -1.41], ["O", 0.0, -1.23, 1.41], ["O", 1.91, 0.0, 0.0], ["O", -1.91, 0.0, 0.01], ["Hf", 0.0, 0.0, -3.19], ["Hf", 0.0, 0.0, 3.2], ["Zr", 3.34, 0.0, 1.59], ["Zr", -3.34, 0.0, -1.59], ["O", -1.36, 3.44, 0.0], ["O", 1.35, 3.44, 0.0], ["O", 1.35, -3.45, 0.0], ["Zr", 3.34, 0.0, -1.59], ["O", -1.36, -3.45, 0.0], ["Zr", -3.35, 0.0, 1.59]], "-2, not settled": [["O", 1.79, -0.01, 0.0], ["O", -1.79, -0.01, 0.01], ["O", 0.0, 1.24, -1.42], ["O", 0.0, 1.24, 1.43], ["O", 0.0, -1.25, -1.42], ["O", 0.0, -1.25, 1.43], ["Hf", 0.0, -0.01, -3.18], ["Hf", 0.0, -0.01, 3.18], ["Zr", -3.32, -0.01, -1.53], ["Zr", 3.32, -0.01, 1.54], ["Zr", 3.32, -0.01, -1.53], ["Zr", -3.32, -0.01, 1.54], ["O", -1.35, 3.45, 0.01], ["O", 1.35, 3.45, 0.0], ["O", -1.35, -3.46, 0.01], ["O", 1.35, -3.46, 0.0]]}}}, "notes": {"on all the methods": ["Charges from +4 to −2 were calculated, in a supercell of 72 atoms whose images lie 9.7 Å apart. There, at one mean-value k-point, away from Γ, VASP relaxed 77 defect structures with PBEsol, and then, with r²SCAN, the best at each charge that the defect held. A relaxation stops, often at its first step in the second functional, once it is predicted to gain under 4 meV more in the first or 8 meV in the second (16 after its first step), and that gain is counted. One that runs out of steps may have up to 50 meV left. The size correction (after Kumagai and Oba) uses a static permittivity of 27 to 32 by axis. Of the structures in PBEsol, 48 began from random distortions, at charges of +3, +2, +1, 0, −1 and −2, and eleven of these came to no usable end. Where PBEsol left other forms near the best there, the lowest few were relaxed in r²SCAN too. That stage found no clearly lower state that is counted. After all that, one more structure was supplied, since other runs of ours suggested a lower state or a further stable charge. At +3 there was one that we had relaxed from HSE06's structure in a first pass. That one was relaxed in r²SCAN in the first supercell and, if it was sound there, in the larger one, which decides. That lowered r²SCAN's own state by 0.21 eV at +3. No such find was supplied at other charges, whose changes in the larger supercell stay as they were.", "An electron that might trap itself beside it wasn't sought.", "Only the nearest neighbours are listed, so longer bonds may be left out.", "Every value leaves out spin–orbit coupling, which in r²SCAN hardly changes the host's gap.", "The host was relaxed with its symmetry kept. On a coarser k-mesh that both codes took, VASP's gap with the supercell's PAW files differs from our DFT code's in HSE06 by −0.014 eV (−0.3%), and in DD-RSH-CAM by −0.007 eV (−0.1%).", "DD-RSH-CAM's share of exact exchange comes from the electronic permittivity in r²SCAN, and wasn't made self-consistent. Fitted to the screening in the random-phase approximation on r²SCAN's bands, its inverse range is 1.44 Å⁻¹.", "The search can still miss a lower structure. In 91 settled defects of a random sample, twelve further random starting structures at each charge that they held lowered the least energy at some Fermi level by over 0.1 eV in 11, in r²SCAN's first supercell. The median of those falls was 0.4 eV (17% of the gap), and the largest 1.9 eV. Counting unstable charges too, 27 of 424 states fell by over 0.1 eV. This record's values include no such further random structures.", "To scale any error here, 0.1 eV is 1.9% of this crystal's gap in HSE06. The tests and other runs of ours that the methods' notes cite mostly used earlier builds of the programs."], "on r²SCAN": ["Aligned by the mean electrostatic potential, HSE06's valence-band top lies 0.70 eV below r²SCAN's, and its conduction-band bottom 0.42 eV above r²SCAN's, whose gap is 4.17 eV with the supercell's settings. Unless it is said below, a deep level stays put while those edges move, so its depth changes by that edge's shift.", "With r²SCAN, VASP also relaxed the states that are stable or nearly so in a larger supercell, of 144 atoms whose images lie 13.7 Å apart, and corrected them likewise. That changed their energies by +0.03 eV at +3, +0.06 eV at +2, −0.05 eV at +1, −0.02 eV at +1 with the hole trapped, −0.10 eV at +1 with the hole trapped in another way, −0.09 eV at 0, −0.21 eV at −1 and −0.18 eV at −2. The results include those changes, while the structures and the relaxation that follows a capture are the first cell's. Any other charge takes the change of the nearest one that was repeated without a trapped carrier. Counting from the valence-band top, the first cell alone gave (+3/+1) unsettled at 0.56 eV; (+1/0) at 0.94 eV; (0/−2) at 4.86 eV. Not all of that is settled. A still larger cell might move (0/−1) by up to as much again, either way.", "The charges' crossing (+3/0) lies 0.65 eV above the valence-band top. At the level (+1/0) the hole is localised on a single O (one with 1 Si and 2 Zr neighbours). Its energy is taken from the orbital that it empties, in the distorted cell with that orbital filled, since r²SCAN would spread it out, and moves with the valence-band top from r²SCAN to HSE06. It isn't clear whether one of its orbitals shifts with a band edge from r²SCAN to HSE06, which leaves its level (−1/−2) unsettled.", "At a charge of 0, it has 6 O at 1.87 to 1.90 Å, where Hf had 6 O at 2.09 Å. At a charge of −1, with one unpaired electron and 61% of the atoms' spin on two Hf, four Zr and one Si, it has 6 O at 1.87 to 1.91 Å, where Hf had 6 O at 2.09 Å. At a charge of −2, with two unpaired electrons and 79% of the atoms' spin on four Zr, it has 6 O at 1.79 to 1.90 Å, where Hf had 6 O at 2.09 Å. At a charge of +3, with one unpaired electron and 60% of the atoms' spin on one O, it has 4 O at 1.62 to 1.71 Å, where Hf had 6 O at 2.09 Å (of which 2 O are now 2.50 to 2.84 Å away), and lies 0.7 Å off the site, and one O atom has moved 1.5 Å towards the defect's site, and two O have formed a bond of 1.45 Å. At a charge of +1 the defect has the localised hole. 73% of its orbital is on one O. The O's bond to Si, of 1.90 Å, hardly changes, and its 2 bonds to Zr, of 2.16 Å, lengthen by 0.24 Å.", "At a charge of +2 it or the atoms near it can rearrange, but the best such structure that was found misses being stable by 0.35 eV where it comes nearest: it has 6 O at 1.72 to 1.92 Å, where Hf had 6 O at 2.09 Å, and lies 0.3 Å off the site, and one O atom has moved 0.9 Å off its site, and two O have formed a bond of 1.53 Å.", "These energies put the crystal 53 meV per atom above its competing phases of other formulas, so it is taken as level with them, which narrows the chemical potentials' range or fixes them.", "At a charge of +1 the defect can capture an electron from the conduction-band bottom, which frees 4.40 eV. The atoms then move, by 3.0 amu^½ Å in mass-weighted distance, and give 1.24 eV to phonons, so the emission peaks at 3.16 eV. Of that relaxation, 0.35 eV is the correction for the cell's size, mostly for the ions' polarisation beyond it. The motion and its forces are only those within the cell. By the forces that set off that motion, the phonons' mean energy is 56 meV, and so the Huang–Rhys factor is 22. That makes the band 0.62 eV wide at half its height in the cold, and 0.70 eV at 300 K. The two states' parabolas cross 2.0 eV up, which is the classical barrier to capture without light. Any error in HSE06's gap passes into these energies. Stiff modes rule the phonons' mean energy, so the Huang–Rhys factor is a lower bound. The electron is taken from its band's edge, though by this method it first traps itself in this crystal, by 0.37 eV, which would lower the zero-phonon line by as much. In our tests of an earlier version of this method in GaN, emission peaks were 0.15 to 0.9 eV too low, or 4 to 26% of its gap.", "The closed shell at a charge of +2 came out unstable beside a stable open one, from whose structure it may not have been started. So a lower form or spin of it may have been missed, and its energy and levels aren't settled. By this method a hole also traps itself in the perfect crystal, by 0.34 eV, so no more than the rest of its depth binds it to the defect.", "These numbers aren't settled, and are only for information. The charges that came out stable are +3, +1, 0, −1 and −2. With the Fermi level at the valence-band top, the formation energy came out at 1.32 eV at a charge of +2 and 7.17 eV at −1. Counted from the valence-band top, the runs put the level (+3/+1) at 0.52 eV, the level (0/−1) at 4.77 eV and the level (−1/−2) at 4.87 eV.", "By these runs that charge is never stable, and in a larger cell the defect may not keep it.", "O₂ is taken as no richer than at 1000 K and 1 bar, and all else is at 0 K. No growth is in equilibrium with so unstable a crystal. ", "HSE06 often makes so wide a gap too narrow, by a few tenths of an eV or, in the widest, by over 2 eV, so levels may lie further from one edge or both than is given, and one just inside the true gap may be missed. The edges' error also passes into the formation energies of charged states, and of those with a shallow or localised carrier.", "At a charge of +3, some of the holes are in a bond between the host's own O atoms. In r²SCAN the lowest such bond that we found in the perfect crystal, calculated likewise, has its own level (+2/0) 0.01 eV above the valence-band top.", "The chemical potentials rest on energies at 0 K in r²SCAN, by our DFT code, of the elements, the host and any competing phases, each relaxed within its symmetry and searched for lower magnetic states in small cells. Those phases were picked from lists of known and predicted crystals by earlier calculations and learned potentials' estimates, so one may have been missed. Unmeasured cells that seem to be only the host with a little of the guest weren't counted.", "The formation energy depends only on the difference between the two chemical potentials, and other pairs may give the same.", "Between the charges +3 and 0 this Si's Bader charge changes by only 0.04 e, so the carriers that make that difference probably lie mostly on the host's atoms.", "Between the charges 0 and −1 this Si's Bader charge changes by only 0.05 e, so the carriers that make that difference probably lie mostly on the host's atoms.", "Between the charges −1 and −2 this Si's Bader charge changes by only 0.04 e, so the carriers that make that difference probably lie mostly on the host's atoms."], "on HSE06": ["Our DFT code then relaxed the perfect cell and eleven of the defect's structures in HSE06, on the same lattice. The perfect cell's atoms moved by up to 0.01 Å, which gained 0.09 eV, and the defect's structures were given the same moves beforehand. The valence-band top and the gap of 5.36 eV are HSE06's by our DFT code for the crystal's own cell, whose atoms were relaxed likewise, but on a k-mesh and with its symmetry kept. That widened the gap by 0.06 eV.", "The study in r²SCAN has these doubts. The closed shell at a charge of +2 came out unstable beside a stable open one, from whose structure it may not have been started. So a lower form or spin of it may have been missed, and its energy and levels aren't settled. By this method a hole also traps itself in the perfect crystal, by 0.34 eV, so no more than the rest of its depth binds it to the defect. The hybrid started only from what was supplied, and from that study's structures and what those became in the other hybrid, so a level beside a charge of +2 isn't settled here either.", "A charge of +4 isn't counted, since its last carriers may belong to the host, and stay near the defect only in so small a cell. But it may be a real state of the defect.", "At each structure's end our DFT code searched for a lower electronic state, with the net spin free. The atoms were held in that search, so it can miss a state that is lower only once they have moved. For the states that count it found none more than 0.03 eV lower.", "At a charge of +3 the defect was also relaxed from the structure and spin that it has in DD-RSH-CAM, which gave the state that counts, whose gain on relaxing is from there. Last, this hybrid relaxed the defect straight from each supplied structure. At +3 that gave no clearly lower state that is counted.", "With r²SCAN, VASP also relaxed the states that are stable or nearly so in a larger supercell, of 144 atoms whose images lie 13.7 Å apart, and corrected them likewise. That changed their energies by +0.03 eV at +3, +0.06 eV at +2, −0.10 eV at +1, −0.09 eV at 0, −0.21 eV at −1 and −0.18 eV at −2. HSE06 wasn't run in that cell, and its energies at those charges are given the same changes. A still larger cell might move a level by up to as much again, either way. Any other charge takes the change of the nearest one that was repeated without a trapped carrier. Where its own hole is spread and not trapped, that state takes the change of the one without it.", "As the Fermi level rises through the gap, the defect's charge seems to go from +4 to +3, then 0, then −2. (+4/+3) isn't settled, and came out 0.71 eV above the valence-band top and 4.65 eV below the conduction-band bottom. (+3/0) isn't settled, and came out 0.81 eV above the valence-band top and 4.54 eV below the conduction-band bottom. It takes more than one electron at once (negative U), and there the charge +2 lies 0.15 eV higher and +1 lies 0.09 eV higher. (0/−2) lies 4.98 eV above the valence-band top and 0.38 eV below the conduction-band bottom. It takes more than one electron at once, but there the charge −1 lies 0.07 eV higher, so near that a negative U isn't shown.", "Counting from the valence-band top, the study from r²SCAN's energies, in HSE06's gap of 5.30 eV on r²SCAN's structure, has (+3/+1) unsettled at 0.52 eV; (+1/0) at 0.90 eV; (0/−1) at 4.77 eV; (−1/−2) at 4.86 eV. That study's energy at a charge of +1 isn't plain r²SCAN's, whose self-interaction tends to spread a carrier. The trapped hole's energy is taken from its orbital, as calculated in the same structure without that carrier. Not all of that study's levels are settled.", "At a charge of 0, it has 6 O at 1.86 to 1.91 Å, where Hf had 6 O at 2.10 Å. At a charge of −2, it has 3 O at 1.83 Å, where Hf had 6 O at 2.10 Å (of which 3 O are now 2.57 to 2.74 Å away), and lies 0.4 Å off the site. At a charge of +3, with one unpaired electron and 75% of the atoms' spin on one O, it has 4 O at 1.62 to 1.69 Å, where Hf had 6 O at 2.10 Å (of which 2 O are now 2.49 to 2.86 Å away), and lies 0.7 Å off the site, and one O atom has moved 1.6 Å towards the defect's site, and two O have formed a bond of 1.43 Å. At a charge of +4, it has 4 O at 1.60 to 1.71 Å, where Hf had 6 O at 2.10 Å (of which 2 O are now 2.44 to 2.98 Å away), and lies 0.8 Å off the site, and 2 O atoms have moved 1.2 to 1.4 Å off their sites, and two O have formed a bond of 1.39 Å.", "At a charge of +2 it can rearrange, but the best such structure that was found misses being stable by 0.15 eV where it comes nearest: it has 6 O at 1.70 to 1.91 Å, where Hf had 6 O at 2.10 Å, and lies 0.3 Å off the site, and one O atom has moved 1.0 Å off its site, and two O have formed a bond of 1.49 Å.", "The defect's own relaxation in HSE06 gained 2.07 eV at +4, 0.04 eV at +3, 0.06 eV at +2, 0.04 eV at +1, 0.02 eV at 0, 0.05 eV at −1 and 0.02 eV at −2. With self-interaction taken out, the study in r²SCAN traps a hole 0.90 eV from the valence-band top, at a charge of +1. Methods can differ by half an eV or more on such a carrier, even on one structure.", "The following capture's numbers are only for information, and aren't settled, since one of its two states isn't counted as stable. At a charge of +3 the defect can capture an electron from the conduction-band bottom, which frees 4.40 eV. The atoms then move, by 7.1 amu^½ Å in mass-weighted distance, and give 1.22 eV to phonons, so the emission peaks at 3.17 eV. Of that relaxation, 0.28 eV is the correction for the cell's size, mostly for the ions' polarisation beyond it. The motion and its forces are only those within the cell. By the forces that set off that motion, the phonons' mean energy is 60 meV, and so the Huang–Rhys factor is 21. That makes the band 0.64 eV wide at half its height in the cold, and 0.70 eV at 300 K. The two states' parabolas cross 2.1 eV up, which is the classical barrier to capture without light. Any error in HSE06's gap passes into these energies. This capture is at the level (+3/+2), 0.96 eV above the valence-band top and 4.40 eV below the conduction-band bottom. That isn't among the levels above, since the state at a charge of +2 misses being stable by 0.15 eV where it comes nearest. In that state, it has 6 O at 1.70 to 1.91 Å, where Hf had 6 O at 2.10 Å, and lies 0.3 Å off the site, and one O atom has moved 1.0 Å off its site, and two O have formed a bond of 1.49 Å.", "In the study in r²SCAN, the last electron at a charge of −2 is bound hardly more deeply, if at all, than one that traps itself in the perfect crystal, which gains 0.37 eV with its self-interaction avoided. So it may belong or pass to the host, and that charge may not be stable. HSE06 often makes so wide a gap too narrow, by a few tenths of an eV or, in the widest, by over 2 eV, so levels may lie further from one edge or both than is given, and one just inside the true gap may be missed.", "The search can miss holes that are trapped on separate anions, and the hybrid was given a further start for them only where its notes say so, on one choice of atoms. So a state with several holes may lie lower than any here, by some tenths of an eV or more, which would move or add levels on the valence band's side.", "At a charge of +3, some of the holes are in a bond between the host's own O atoms. In HSE06 the lowest such bond that we found in the perfect crystal, calculated likewise, has its own level (+2/0) 0.17 eV above the valence-band top.", "This Si has no valence electron left to give once the defect's charge is 0, so at +4 the further holes are on the host's atoms."], "on DD-RSH-CAM": ["Our DFT code then relaxed the perfect cell and eleven of the defect's structures in DD-RSH-CAM, on the same lattice. The perfect cell's atoms moved by up to 0.02 Å, which gained 0.13 eV, and the defect's structures were given the same moves beforehand. The valence-band top and the gap of 6.52 eV are DD-RSH-CAM's by our DFT code for the crystal's own cell, whose atoms were relaxed likewise, but on a k-mesh and with its symmetry kept. That widened the gap by 0.09 eV. DD-RSH-CAM's share of exact exchange falls from 100% at short range to 22% at long range, which is the inverse of the crystal's electronic permittivity, and is half way between at 0.3 Å. Where a band edge is made of d levels whose shell isn't full, DD-RSH-CAM's gap can be far too wide: by 1 to 3 eV in the monoxides from MnO to NiO (Liu et al., 2020, J. Phys.: Condens. Matter 32, 015502). In our tests it is 0.7 eV too wide in TiO₂, whose shell is empty, and in LiCoO₂, whose cobalt has no moment, it is 6.5 eV where HSE06 gives 4.2.", "The study in r²SCAN has these doubts. The closed shell at a charge of +2 came out unstable beside a stable open one, from whose structure it may not have been started. So a lower form or spin of it may have been missed, and its energy and levels aren't settled. By this method a hole also traps itself in the perfect crystal, by 0.34 eV, so no more than the rest of its depth binds it to the defect. The hybrid started only from what was supplied, and from that study's structures and what those became in the other hybrid, so a level beside a charge of +2 isn't settled here either.", "A charge of +4 isn't counted, since its last carriers may belong to the host, and stay near the defect only in so small a cell. But it may be a real state of the defect.", "At each structure's end our DFT code searched for a lower electronic state, with the net spin free. The atoms were held in that search, so it can miss a state that is lower only once they have moved. For the states that count it found none more than 0.03 eV lower.", "At a charge of +3 the defect was also relaxed from the structure and spin that it has in HSE06, which gave no clearly lower state that it holds tightly. Last, this hybrid relaxed the defect straight from each supplied structure. At +3 that gave no clearly lower state that is counted.", "With r²SCAN, VASP also relaxed the states that are stable or nearly so in a larger supercell, of 144 atoms whose images lie 13.7 Å apart, and corrected them likewise. That changed their energies by +0.03 eV at +3, +0.06 eV at +2, −0.10 eV at +1, −0.09 eV at 0, −0.21 eV at −1 and −0.18 eV at −2. DD-RSH-CAM wasn't run in that cell, and its energies at those charges are given the same changes. A still larger cell might move a level by up to as much again, either way. Any other charge takes the change of the nearest one that was repeated without a trapped carrier. Where its own hole is spread and not trapped, that state takes the change of the one without it.", "It takes more than one electron at once (negative U), and there the charge +2 lies 0.41 eV higher and +1 lies 0.03 eV higher. (0/−2) lies 5.62 eV above the valence-band top and 0.90 eV below the conduction-band bottom. It takes more than one electron at once (negative U), and there the charge −1 lies 0.24 eV higher.", "Counting from the valence-band top, the study from r²SCAN's energies, in HSE06's gap of 5.3 eV, has (+3/+1) unsettled at 0.52 eV; (+1/0) at 0.90 eV; (0/−1) at 4.77 eV; (−1/−2) at 4.86 eV. That puts (+1/0) 4.40 eV, (0/−1) 0.53 eV and (−1/−2) 0.43 eV below HSE06's conduction-band bottom. That study's energy at a charge of +1 isn't plain r²SCAN's, whose self-interaction tends to spread a carrier. The trapped hole's energy is taken from its orbital, as calculated in the same structure without that carrier. Not all of that study's levels are settled.", "At a charge of 0, it has 6 O at 1.84 to 1.91 Å, where Hf had 6 O at 2.10 Å. At a charge of −2, it has 3 O at 1.83 Å, where Hf had 6 O at 2.10 Å (of which 3 O are now 2.65 to 2.79 Å away), and lies 0.5 Å off the site. At a charge of +3, with one unpaired electron and 83% of the atoms' spin on one O, it has 4 O at 1.61 to 1.68 Å, where Hf had 6 O at 2.10 Å (of which 2 O are now 2.50 to 2.89 Å away), and lies 0.7 Å off the site, and one O atom has moved 1.6 Å towards the defect's site, and two O have formed a bond of 1.42 Å. At a charge of +4, it has 4 O at 1.59 to 1.69 Å, where Hf had 6 O at 2.10 Å (of which 2 O are now 2.44 to 2.99 Å away), and lies 0.8 Å off the site, and 2 O atoms have moved 1.3 to 1.5 Å off their sites, and two O have formed a bond of 1.37 Å.", "At a charge of +2 it can rearrange, but the best such structure that was found misses being stable by 0.41 eV where it comes nearest: it has 6 O at 1.70 to 1.91 Å, where Hf had 6 O at 2.10 Å, and lies 0.3 Å off the site, and one O atom has moved 1.0 Å towards the defect's site, and two O have formed a bond of 1.48 Å.", "The defect's own relaxation in DD-RSH-CAM gained 3.44 eV at +4, 0.81 eV at +3, 0.14 eV at +2, 0.85 eV at +1, 0.03 eV at 0, 0.11 eV at −1 and 0.06 eV at −2. With self-interaction taken out, the study in r²SCAN traps a hole 0.90 eV from the valence-band top, at a charge of +1. Methods can differ by half an eV or more on such a carrier, even on one structure.", "The following capture's numbers are only for information, and aren't settled, since one of its two states isn't counted as stable. At a charge of +3 the defect can capture an electron from the conduction-band bottom, which frees 4.29 eV. The atoms then move, by 7.3 amu^½ Å in mass-weighted distance, and give 1.14 eV to phonons, so the emission peaks at 3.15 eV. Of that relaxation, 0.31 eV is the correction for the cell's size, mostly for the ions' polarisation beyond it. The motion and its forces are only those within the cell. By the forces that set off that motion, the phonons' mean energy is 67 meV, and so the Huang–Rhys factor is 17. That makes the band 0.65 eV wide at half its height in the cold, and 0.70 eV at 300 K. The two states' parabolas cross 2.2 eV up, which is the classical barrier to capture without light. Any error in DD-RSH-CAM's gap passes into these energies. This capture is at the level (+3/+2), 2.23 eV above the valence-band top and 4.29 eV below the conduction-band bottom. That isn't among the levels above, since the state at a charge of +2 misses being stable by 0.41 eV where it comes nearest. In that state, it has 6 O at 1.70 to 1.91 Å, where Hf had 6 O at 2.10 Å, and lies 0.3 Å off the site, and one O atom has moved 1.0 Å towards the defect's site, and two O have formed a bond of 1.48 Å.", "In the study in r²SCAN, the last electron at a charge of −2 is bound hardly more deeply, if at all, than one that traps itself in the perfect crystal, which gains 0.37 eV with its self-interaction avoided. So it may belong or pass to the host, and that charge may not be stable.", "The search can miss holes that are trapped on separate anions, and the hybrid was given a further start for them only where its notes say so, on one choice of atoms. So a state with several holes may lie lower than any here, by some tenths of an eV or more, which would move or add levels on the valence band's side.", "At a charge of +3, some of the holes are in a bond between the host's own O atoms. In DD-RSH-CAM the lowest such bond that we found in the perfect crystal, calculated likewise, has its own level (+2/0) 0.93 eV above the valence-band top.", "This Si has no valence electron left to give once the defect's charge is 0, so at +4 the further holes are on the host's atoms."]}, "run_times": ["HSE06 single point, with a search for lower states, in our DFT code, 2 runs (72 atoms): 344 to 493 s each on 8 vCPUs (AMD EPYC).", "HSE06 relaxation, with a search for lower states, in our DFT code, 13 runs (72 atoms): 308 to 2,561 s each on 8 vCPUs (AMD EPYC, Intel Xeon).", "HSE06 band edges of the host in our DFT code (6 atoms): 9 s on 16 vCPUs (AMD EPYC).", "HSE06 relaxation of the host's own cell in our DFT code (6 atoms): 38 s on 8 vCPUs (Intel Xeon).", "HSE06 band edges of the host in our DFT code (6 atoms): 15 s on 8 vCPUs (AMD EPYC).", "DD-RSH-CAM single point, with a search for lower states, in our DFT code, 2 runs (72 atoms): 340 to 762 s each on 8 vCPUs (AMD EPYC).", "DD-RSH-CAM relaxation, with a search for lower states, in our DFT code, 13 runs (72 atoms): 475 to 11,273 s each on 8 vCPUs (AMD EPYC, Intel Xeon).", "DD-RSH-CAM band edges of the host in our DFT code (6 atoms): 15 s on 16 vCPUs (AMD EPYC).", "DD-RSH-CAM relaxation of the host's own cell in our DFT code (6 atoms): 37 s on 8 vCPUs (AMD EPYC).", "DD-RSH-CAM band edges of the host in our DFT code (6 atoms): 45 s on 8 vCPUs (Intel Xeon).", "HSE06 single point of a reference in our DFT code, 2 runs (2 atoms): 11 to 61 s each on 8 vCPUs (AMD EPYC).", "r²SCAN single point, with a search for lower states, in our DFT code, 6 runs (72 atoms): 51 to 465 s each on 8 vCPUs (AMD EPYC, Intel Xeon).", "r²SCAN single point of a reference in our DFT code, 2 runs (2 atoms): 3 to 7 s each on 8 vCPUs (AMD EPYC)."]}